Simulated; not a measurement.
{"formula": "SrYbPBr", "space_group": "R3m", "property": "relaxed structure and formation energy", "method": {"name": "r²SCAN+rVV10", "program": "our DFT code", "known_error": "On compounds with a large volume per atom in our tests, it missed measured formation enthalpies by 0.06 eV per atom and volumes by 1.7% on average. Its competing phases and elements may have used any of our builds. Put on one zero, their energies agreed within 0.13 meV per atom in nine of ten, but about one magnetic run in fifty ended in another state."}, "notes": ["A learned potential took the relaxation's first steps, and DFT finished it. No distortion of lower symmetry was looked for, except any that an order of spins or orbitals brings, so the crystal may be unstable against one.", "The hull is built from a list of measured and predicted phases of these elements, in the same method. Most of those were relaxed by a learned potential and then loosely by DFT, which in a few left the potential's cell as it was.", "Our list of phases has no other structure of this formula, so none was compared.", "r²SCAN binds trivalent Yb too weakly, by about 0.6 eV for each Yb atom beyond its usual error, and divalent YbCl₂ by 0.4, in our tests against measurement."], "caution": "Some of these results are doubtful; see the notes after them.", "values": {"formation_energy_eV_per_atom": -1.786, "energy_above_hull_meV_per_atom": 39, "cohesive_energy_eV_per_atom": 4.09, "band_gap_eV": 0.0, "states_at_fermi_level_per_eV_per_atom": 0.53, "unenhanced_sommerfeld_coefficient_mJ_per_K2_per_mol_of_atoms": 1.25, "density_g_per_cm3": 5.55, "volume_Å3_per_atom": 27.77, "magnetic_order": "none", "formation_energy_with_spin_orbit_eV_per_atom": -1.774, "band_gap_with_spin_orbit_eV": 0.0, "states_at_fermi_level_with_spin_orbit_per_eV_per_atom": null, "dimensions_of_bonding": 3, "is_polar": true, "nearest_neighbours_Å": {"Yb–P": 2.8, "Sr–P": 2.97, "Yb–Br": 3.15}, "neighbours": {"Sr": "3 P at 2.97 Å and 3 Br at 3.24 Å [SrP₃Br₃ octahedron, angles 82 to 93°]", "Yb": "3 P at 2.80 Å and 3 Br at 3.15 Å [YbP₃Br₃ octahedron, angles 85 to 99°]", "P": "3 Yb at 2.80 Å and 3 Sr at 2.97 Å", "Br": "3 Yb at 3.15 Å and 3 Sr at 3.24 Å"}, "shortest_distances_of_other_pairs_Å": {"Sr–Yb": 3.88}, "lowest_mixture_of_other_formulas": [{"formula": "Sr3PBr3", "space_group": "I4_132", "share_of_atoms": 0.583, "formation_energy_eV_per_atom": -2.089, "structure_is_by_analogy": true}, {"formula": "Yb4P3", "space_group": "I-43d", "share_of_atoms": 0.389, "formation_energy_eV_per_atom": -1.558, "structure_is_by_analogy": true}, {"formula": "Yb", "space_group": "Im-3m", "share_of_atoms": 0.028, "formation_energy_eV_per_atom": -0.03, "lies_below_the_elements_reference": true, "structure_is_from": "the Materials Project"}], "energy_above_that_mixture_meV_per_atom": 39}, "structure": {"cell": {"a": 4.259, "c": 21.214}, "sites": [["Sr", "3a", 0, 0, 0], ["Yb", "3a", 0, 0, 0.4746], ["P", "3a", 0, 0, 0.7451], ["Br", "3a", 0, 0, 0.2337]], "relaxed_in": "r²SCAN+rVV10", "before_relaxation": {"source": "a calculated one from the Open Quantum Materials Database", "space_group": "R3m", "cell": {"a": 4.333, "c": 21.66}, "sites": [["Sr", "3a", 0, 0, 0], ["Yb", "3a", 0, 0, 0.4712], ["P", "3a", 0, 0, 0.741], ["Br", "3a", 0, 0, 0.2317]]}}, "notes_on_the_results": {"notes": ["The values with spin–orbit coupling rest on a further run, with no atom moved. All the others leave it out. In our tests on six compounds, our DFT code and VASP differed by 0.01 eV per atom on average in the coupling's effect on the formation energy. The states vary steeply with energy near the Fermi level, so their average can be far from the density at that level itself.", "The states at the Fermi level are averaged over about 0.1 eV. Its bands overlap so little that this average may be what gives it most of them, so they and the Sommerfeld coefficient are only rough.", "Through its 3 P and 3 Br, Sr shares edges with 6 Sr and 6 Yb, and corners with 6 Yb. Through its 3 P and 3 Br, Yb shares edges with 6 Sr and 6 Yb, and corners with 6 Sr.", "The formation energy is relative to fcc Sr (ferromagnetic in r²SCAN+rVV10, unlike the real metal; the moments lower that metal by about 8 meV per Sr atom), fcc Yb, black P (measured enthalpies usually start from red P or else from white P, which lies higher) and solid Br₂.", "No moments survive from a start with parallel spins.", "Any gap is under 0.05 eV, as the valence and conduction bands touch or nearly do. r²SCAN puts ytterbium's filled 4f states too high, which often closes a gap. In that functional the crystal's electrons nearly fill whole bands, so the real one may well be a semiconductor."]}, "run_times": {"relaxation_and_ground_state": ["The learned potential PET-MAD, first guess at the structure, which DFT may not use (4 atoms): 10 s on 4 vCPUs (Intel Xeon).", "Our DFT code, r²SCAN+rVV10 single point, 2 runs (4 atoms): 7 s (256 k-points, light settings) and 12 s (108 k-points, spin-polarised) on 4 vCPUs (Intel Xeon).", "Our DFT code, r²SCAN+rVV10 relaxation (4 atoms, 392 k-points, 6 steps): 21 s on 4 vCPUs (Intel Xeon).", "Our DFT code, r²SCAN+rVV10 relaxation (4 atoms, 2,048 k-points, 4 steps): 25 s on 16 vCPUs (Intel Xeon).", "Our DFT code, r²SCAN+rVV10 single point (4 atoms, 256 k-points, spin-polarised, light settings): 27 s on 4 vCPUs (Intel Xeon).", "Our DFT code, r²SCAN+rVV10 single point with band energies (4 atoms, 500 k-points, bands at 213 k-points): 14 s on 4 vCPUs (Intel Xeon).", "Our DFT code, r²SCAN+rVV10 single point with density of states (4 atoms, 1,372 k-points): 26 s on 4 vCPUs (Intel Xeon).", "Our DFT code, r²SCAN+rVV10+SOC single point with density of states (4 atoms, 1,372 k-points): 30 s on 16 vCPUs (Intel Xeon).", "Together these used 22 vCPU-minutes."]}}